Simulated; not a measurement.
{"formula": "UReB4", "space_group": "Pbam", "property": "altermagnetism and spin splitting", "method": {"name": "r²SCAN", "program": "dft", "known_error": "Its classing of a given order agreed with a second analysis for all 137 antiferromagnets in our tests, so it is as sure as the calculated order and structure."}, "notes": ["The values leave out spin–orbit coupling.", "The remaining notes are on the crystal's structure and ground state.", "A partly filled 5f shell has several states in r²SCAN, and a calculation can end in one that is up to 0.1 eV per atom above the lowest, with another gap and another ranking of the magnetic orders. In our tests, r²SCAN's volumes for metals with moments on uranium ran from 4% too small to 7% too large.", "The moments on uranium are the spins alone, without the orbital moment, which opposes the spin and is usually as large or larger. The real moments on uranium, and their order, may be quite different, and in many such metals they vanish.", "DFT can miss strong correlation in the 5f bands of uranium, so the real states at the Fermi level may be quite different.", "r²SCAN can give a metal moments that are too large, or that the real one lacks, and can choose the wrong order."], "structure": {"cell": {"a": 5.935, "b": 11.52, "c": 3.623}, "sites": [["U", "4g", 0.126, 0.1494, 0], ["Re", "4g", 0.1381, 0.4062, 0], ["B", "4h", 0.027, 0.6916, 0.5], ["B", "4h", 0.1147, 0.5465, 0.5], ["B", "4h", 0.1334, 0.9672, 0.5], ["B", "4h", 0.2123, 0.8119, 0.5]], "relaxed_in": "r²SCAN", "starting_structure": "a calculated one from the Materials Project"}, "values": {"is_altermagnet": false, "largest_spin_moment_within_a_sphere_μB": 1.37, "best_other_order_less_best_altermagnet_meV_per_magnetic_atom": -38}, "ground_state": {"method": "r²SCAN", "program": "dft", "energy_above_hull_meV_per_atom": 0, "magnetic_order": "antiferromagnetic"}, "notes_on_the_results": {"notes": ["In the calculated order, spins are opposed in all of the U–U pairs at 3.62 Å and in 2/3 at 3.76 Å. The real crystal's pattern can be another.", "It isn't an altermagnet, since a translation takes one spin's atoms to the other's, which makes the two spins' bands the same at every k-point. Of the orders that were searched, the best altermagnet lies 38 meV per U higher. That compares the best order of each sort on the structure and k-points of the search's rougher runs, and so leaves out what each gains by relaxing."]}}